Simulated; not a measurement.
{"film": "amorphous In–Zn oxide (In:Zn = 1:3)", "defect": "one added H", "method": "Plane-wave PAW DFT in VASP 6.6.1, with the potentials In_d, Ga_d_GW, Zn, O and H, at 450 eV, in a periodic amorphous cell of about 72 metal atoms, made self-consistent at the one k-point (¼, ¼, ¼). Each run begins with a rough one in PBEsol, which in a charged cell gives a BRMIX warning, as it starts from neutral atoms. Every run is a single point at a structure that r²SCAN relaxed in our DFT code, in a cell that a learned potential had quenched. A defect's structure is a minimum from a search about one site. It needn't be the lowest there, nor its charge the stable one. The cell has one defect for about 100 O, and a uniform background cancels any charge. Its O are matched to the perfect film's by the least movement, which also names any vacant site, and a distance from the defect is from the nearest of that site and its H. r²SCAN and LAK are meta-GGAs, and HSE06 is a screened hybrid. A shift is a core electron's binding energy, as XPS sees it, less its element's mean in the perfect cell. An initial-state shift has no hole, and is that of the depth of r²SCAN's 1s level, for the metals too. A shift with the hole comes from the cost in total energy of taking an electron from one atom's O 1s, In 3d, Ga 2p or Zn 2p shell and out of the cell, while the valence electrons relax, without spin, and the atoms and the other core electrons are held. That cost less the 1s level's depth is set against its mean over eight O, or two atoms of that metal, drawn at random from the perfect cell, and the difference is added to the initial-state shift. A defect's cell is aligned with the perfect one on the levels of the half of the atoms that lie furthest from the defect. The atoms described are any hydroxyl's O, the nearest metal to any H on metal and, where electrons are trapped, the nearby metal or pair of metals whose spheres gain most s electrons in r²SCAN. Beside an H, those must also match the metals that hold the electrons in our DFT code. If that leaves no O or no metal, the most changed one is added, which is that within 4 Å whose 1s level the defect moves most, up or down. In, Ga and Zn count as bonded to O within 2.65, 2.35 and 2.5 Å, and to H within 2.45, 2.2 and 2.25, and H to O within 1.3.", "film's_making": "The film is modelled by 7 cubic, periodic and stoichiometric cells of 153 atoms, with no surface and no hydrogen of their own. A learned potential cooled each from a melt, at 30 K/ps from 1,900 to 700 K, at no pressure. Most compositions were cooled more slowly, but those like this one then tend to crystallise. 3 more of this film's cells were dropped for beginning to crystallise. r²SCAN relaxed the cells to zero pressure, though a cube keeps a shear stress of about 1 GPa, and aged them: it put a vacancy (neutral, and +2) or a proton at each O, or a hydride beside each metal atom, relaxed, undid that and relaxed again, and kept any form that was over 0.04 eV lower with no O–O or metal–metal bond. A wider search can still find lower ones. A sputtered or ALD film isn't made so, and its structure may differ.", "known_errors": "An initial-state shift can have the wrong sign beside a defect: in our first 450 or so defects, r²SCAN's hole added 0.4 to 1.0 eV at a hydroxyl, and took 0.3 to 1.0 eV from a metal with trapped electrons, 0.2 ± 0.1 from a hydride's metal and 0.1 ± 0.2 from an O beside a vacancy. Beside a charged defect that was alone, with no free carriers, the shifts would be roughly 0.2 eV higher for each positive charge and lower for each negative one, which can be 100% of them, and that isn't added. The few drawn atoms leave the zero of the shifts with a hole unsure by about 0.04 eV, or 8% of a shift of 0.5 eV. In five defects' cells, a cutoff of 600 eV or four k-points moved r²SCAN's shifts by at most 0.01 eV, or 2% of their mean size. Between gases, such shifts were within about 5% of those of PySCF with all electrons, though each metal had only two or three gases. No larger cell was tried, and no second code has repeated a film.", "lab_check": "Against hydroxyls' measured O 1s shifts in eight crystalline hydroxides and oxyhydroxides, r²SCAN's were 14% (0.16 eV) off on average, mostly too small, which passes our bar of 25%. LAK's and HSE06's were 12% off. In amorphous InGaZnO₄, ZnGa₂O₄ and ZnAl₂O₄, seven separations of O 1s from a metal's line, less the same in that metal's own oxide, were 92% (0.23 eV) off in r²SCAN, which misses that bar, though the sources themselves scatter by 0.1 to 0.3 eV. The shifts of metal–metal bonds in GaSe and InSe had the right sign and were 33% too small, but are too few for a test. No shift at a vacancy or a hydride was checked.", "series": "XPS shifts: added H atoms in amorphous In–Zn oxide (In:Zn = 1:3)", "cell": {"name": "cell 3, site 128, from a later search", "atoms_with_no_defect": "In18 Zn54 O81", "side_Å": 12.39, "film's_density_g/cm³": 6.03}, "charge": "+1", "hydrogen_is": "a hydroxyl", "atoms_within_4_Å_of_the_defect_or_described_below,_by_their_numbers_in_this_cell,_xyz_in_Å": "H 153: 0.00 0.00 0.00; O 129: -0.60 -0.74 0.19; O 74: -0.19 1.95 0.39; Zn 61: -1.13 -0.01 2.05; Zn 56: -1.56 -0.78 -1.64; Zn 66: 0.61 -2.43 -0.20; O 84: 1.68 -1.42 -1.38; Zn 55: 1.09 2.36 -1.01; O 108: -2.56 0.99 -1.44; In 1: -1.89 2.67 -0.48; Zn 19: 3.20 -0.32 -1.15; O 80: 0.03 1.17 3.23; Zn 68: 0.25 2.77 2.09; O 115: 1.49 -2.76 1.52; O 86: -0.69 -0.93 -3.34; O 93: 2.83 1.65 -1.38; O 109: -3.14 -0.17 1.82; Zn 51: 2.89 -1.52 1.66; Zn 26: -3.66 -0.11 -0.06; O 98: -1.11 -1.69 3.12; O 125: -3.20 -1.68 -1.17; Zn 30: 1.30 -1.62 -3.19; O 85: 0.38 2.30 -3.04; O 104: 3.84 -0.11 0.74; O 150: -0.60 -3.89 -0.55; Zn 48: 3.26 1.35 1.87", "about_this_form": ["The film doesn't go back once this defect is undone, so its changes include a lasting rearrangement."], "atoms": [{"line": "O 1s of atom 129", "is": "a hydroxyl's O", "neighbours_(and_how_many_O_each_metal_has)": "Zn at 2.06 Å (4 O), Zn at 2.07 Å (4 O), Zn at 2.12 Å (4 O); H at 0.972 Å", "from_the_defect_Å": 0.97, "in_the_perfect_film": "Zn at 1.97 Å (4 O), Zn at 1.99 Å (4 O), Zn at 2.01 Å (5 O), Zn at 2.02 Å (4 O)", "moved_from_there_Å": 0.18, "initial-state_shift_in_r²SCAN_eV": 0.61, "of_which_the_change_from_the_perfect_film_eV": 1.08, "shift_with_the_hole_eV": {"r²SCAN": 1.38, "LAK": 1.5, "HSE06": 1.41}}, {"line": "Zn 2p of atom 61", "is": "the most changed metal within 4 Å", "neighbours": "O at 1.99, 2.03, 2.03 and 2.06 Å; nearest metal Zn at 2.78 Å", "from_the_defect_Å": 2.34, "in_the_perfect_film": "O at 2.01, 2.07, 2.10, 2.19 and 2.20 Å; nearest metal Zn at 2.86 Å", "moved_from_there_Å": 0.29, "initial-state_shift_in_r²SCAN_eV": 0.16, "of_which_the_change_from_the_perfect_film_eV": 0.33, "shift_with_the_hole_eV": {"r²SCAN": 0.29, "LAK": 0.31, "HSE06": 0.33}}], "other_atoms_within_4_Å": {"columns": "the atom (and its neighbours), its distance from the defect in Å, its initial-state shift in r²SCAN, and the change in that from the perfect film, in eV", "rows": ["O 74 (InZn2, was InZn3) 2.00 0.39 0.38", "Zn 56 (4 O) 2.40 0.03 0.20", "Zn 66 (4 O) 2.51 -0.54 0.02", "O 84 (Zn3, was Zn4) 2.60 -0.85 -0.49", "Zn 55 (4 O) 2.79 0.27 -0.32", "O 108 (InZn3) 3.10 0.15 0.17", "In 1 (4 O, was 5 O) 3.31 0.34 0.21", "Zn 19 (4 O) 3.41 -0.83 -0.31", "O 80 (In2Zn2) 3.43 0.41 0.35", "Zn 68 (4 O) 3.47 0.34 0.09", "O 115 (Zn4) 3.49 -0.10 -0.02", "O 86 (In2Zn2) 3.53 0.01 0.10", "O 93 (Zn4) 3.56 0.09 0.12", "O 109 (InZn3) 3.63 0.02 0.11", "Zn 51 (4 O) 3.66 -0.06 -0.12", "Zn 26 (4 O) 3.66 -0.38 0.02", "O 98 (Zn4) 3.72 0.08 0.07", "O 125 (InZn2, was InZn3) 3.80 -0.47 -0.06", "Zn 30 (4 O) 3.80 -0.36 -0.15", "O 85 (In2Zn2, was In2Zn) 3.83 -0.01 0.46", "O 104 (Zn4) 3.91 -0.18 -0.03", "O 150 (Zn4) 3.97 -0.13 0.04", "Zn 48 (4 O) 3.99 0.22 -0.08"]}, "initial-state_shifts_in_r²SCAN_of_the_cell's_80_O_other_than_a_hydroxyl's": {"mean_change_from_the_perfect_film_of_the_13_within_4_Å_eV": 0.09, "greatest_eV": {"here": 0.58, "at_the_same_sites_in_the_perfect_film": 0.59}, "number_over_+0.8_eV": {"here": 0, "at_the_same_sites_in_the_perfect_film": 0}}, "rough_addition_to_the_shifts_beside_the_defect_if_it_were_alone,_with_no_background_or_free_carriers,_as_a_point_charge_in_the_film's_calculated_static_permittivity_eV": 0.2, "mean_seconds_for_one_hole_on_16_vCPUs,_with_the_last_two_starting_from_r²SCAN's_orbitals": {"the start in PBEsol": 165, "r²SCAN": 284, "LAK": 454, "HSE06": 1802}, "run_times": ["r²SCAN ground state, with core levels and field gradients, in VASP, 2 runs (153 to 154 atoms): 362 to 473 s each on 16 vCPUs (AMD EPYC).", "single points with a core hole in r²SCAN, then LAK, then HSE06, in VASP, 2 runs (154 atoms): 2,696 to 2,717 s each on 16 vCPUs (AMD EPYC).", "LAK ground state, with core levels and field gradients, in VASP (154 atoms): 482 s on 16 vCPUs (AMD EPYC).", "HSE06 ground state, with core levels and field gradients, in VASP (154 atoms): 3,053 s on 16 vCPUs (Intel Xeon)."]}